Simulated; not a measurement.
{"formula": "C11H12Cl2N6O", "space_group": "P-1", "property": "spin–orbit splittings at the band edges", "method": {"name": "r²SCAN with spin–orbit coupling", "program": "dft", "known_error": "In our tests on 11 semiconductors with no atom heavier than tellurium, r²SCAN's split-off energies were typically 5% under the measured ones (in Carrier and Wei, arXiv:cond-mat/0403409), while its gaps are usually too narrow, and its spin splittings have had only one test against measurement (Sakano et al., arXiv:1205.3005)."}, "notes": ["The bands, and so the gap, were made self-consistent with spin–orbit coupling, with no atom moved.", "The crystal has an inversion, which with time reversal keeps every level twofold, so no band's spins are split.", "Coordinates of k are in the reciprocal axes of the conventional cell.", "The remaining notes are on the crystal's structure and ground state.", "In a crystal of molecules, the gap in r²SCAN+rVV10 was typically 35 to 45% narrower than by G₀W₀ in our tests."], "values": {"r²SCAN_gap_without_the_coupling_eV": 3.12, "r²SCAN_gap_with_the_coupling_eV": 3.12, "valence_top_at": "near k = (−0.23, 0.17, 0.38)", "conduction_bottom_at": "Γ", "valence_spin_splitting_meV": 0, "valence_spin_splitting_coefficient_α_eV_Å": 0, "conduction_spin_splitting_meV": 0, "conduction_spin_splitting_coefficient_α_eV_Å": 0}, "structure": {"cell": {"a": 7.394, "b": 9.506, "c": 10.456, "alpha": 107.38, "beta": 107.88, "gamma": 101.37}, "sites": [["C", "2i", 0.0946, 0.2388, 0.0714], ["C", "2i", 0.1639, 0.4132, 0.1251], ["C", "2i", 0.1692, 0.3442, 0.5466], ["C", "2i", 0.1926, 0.9516, 0.4544], ["C", "2i", 0.1925, 0.8227, 0.3481], ["C", "2i", 0.2701, 0.2363, 0.5775], ["C", "2i", 0.2742, 0.1016, 0.4639], ["C", "2i", 0.2882, 0.4789, 0.7918], ["C", "2i", 0.278, 0.8414, 0.251], ["C", "2i", 0.3674, 0.1199, 0.369], ["C", "2i", 0.3701, -0.01, 0.2638], ["H", "2i", 0.0232, 0.6017, 0.6044], ["H", "2i", 0.0469, 0.2406, 0.3212], ["H", "2i", 0.0322, 0.4521, 0.1026], ["H", "2i", 0.109, 0.0424, 0.9345], ["H", "2i", 0.1313, 0.9387, 0.5336], ["H", "2i", 0.128, 0.7069, 0.3418], ["H", "2i", 0.2344, 0.2185, 0.9298], ["H", "2i", 0.2456, 0.4611, 0.2431], ["H", "2i", 0.2593, 0.4563, 0.0748], ["H", "2i", 0.291, 0.7002, 0.8867], ["H", "2i", 0.2796, 0.7423, 0.1676], ["H", "2i", 0.4344, 0.627, 1.0028], ["O", "2i", 0.0156, 0.8287, 0.8806], ["N", "2i", 0.0532, 0.3223, 0.4125], ["N", "2i", 0.1541, 0.1613, 0.9722], ["N", "2i", 0.1836, 0.4672, 0.6575], ["N", "2i", 0.3253, 0.6087, 0.9058], ["N", "2i", 0.3458, 0.2462, 0.7124], ["N", "2i", 0.3554, 0.3656, 0.8234], ["Cl", "2i", 0.5022, 0.9888, 0.8457], ["Cl", "2i", 0.4959, 0.304, 0.3916]], "relaxed_in": "r²SCAN+rVV10", "starting_structure": "a measured one from the Crystallography Open Database"}, "ground_state": {"method": "r²SCAN+rVV10", "program": "dft", "energy_above_hull_meV_per_atom": 250, "magnetic_order": "none"}, "notes_on_the_results": {"notes": ["Without the coupling, neither edge is a threefold level that lies clear of the other bands, so no split-off energy is given.", "The remaining notes are on the crystal's structure and ground state.", "Its volume ends 7% smaller than in the measured structure from which it began. The calculation leaves out thermal and zero-point expansion."]}, "run_times": {"this_property": ["r²SCAN single point, 2 runs (64 atoms): 14 s (18 k-points) and 33 s (80 k-points) on 16 vCPUs (Intel Xeon).", "r²SCAN single point with band energies, 3 runs (64 atoms, 18 k-points): from 12 s (bands at 15 k-points) to 28 s (bands at 37 k-points) on 16 vCPUs, summing to 66 s.", "r²SCAN+SOC single point with band energies (64 atoms, 18 k-points, with a search for the band edges over many further k-points): 41 s on 16 vCPUs (Intel Xeon).", "Together these used 41 vCPU-minutes."]}}